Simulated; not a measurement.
{"conductor": "Ru2Al3 (Os2Al3 type)", "space_group": "I4/mmm (139)", "shape": "a free-standing (101) film with both faces ending in Al that, as cut, lies 0.58 Å above the next layer, of Al", "atoms_in_the_bare_cut's_repeat": "Al13Ru8", "nominal_thickness_nm_at_r²SCAN's_lattice": 1.26, "series": ["The (101) films of Ru2Al3 (Os2Al3 type) with both faces ending in Al that, as cut, lies 0.58 Å above the next layer, of Al", "Conductors' bare films of about 1.15 nm in thickness"], "about": "The ballistic conductance counts the channels that are open along the current, with the atoms at rest. It's the most that this perfect periodic structure could pass, with ideal contacts, and isn't a resistivity: a real line conducts far less once it's longer than a mean free path, and roughness can scatter its surface's states most.", "method": "Plane-wave PAW DFT in VASP, in r²SCAN, PBEsol, RPBE and PBEsol+SOC, at 450 eV, with the datasets Al and Ru_pv, about 15 Å of vacuum and no dipole correction. The structure is r²SCAN's, and in PBEsol and RPBE it's scaled evenly to that method's own bulk volume, without being relaxed again. PBEsol+SOC adds spin–orbit coupling to PBEsol's converged potential, without further self-consistency. The self-consistent run, which gives the work function, has a Gaussian smearing of 0.06 eV, and k-points that span 60 Å or more. In its fixed potential we took the bands and their slopes at 120 k-points in r²SCAN. Our own script then continued each level linearly across its cell of that mesh, found the chemical potential at 300 K, and averaged the number of open channels over the electrons' energies. The bulk's values are calculated likewise, along the same direction. The nominal thickness is that of a layer that holds the conductor's atoms at the bulk's mean volume for an atom. The excess energy is at 0 K, over as much of the bulk crystal as its atoms make, with the rest as Al metal. That is a lower bound, as the conductor may form a richer compound before it can stand beside that element. 1 fΩ m² is 10⁻¹⁵ Ω m², and one quantum is 77.5 µS.", "structure_found_by": "It's a flat cut through the crystal. It keeps r²SCAN's bulk lattice along its plane, in the shortest repeat. PBEsol relaxed all its atoms, both as cut and from a shaken start with no symmetry. The shaken one ended no lower, to within 7 meV, so r²SCAN then relaxed the other. Longer repeats and other packings weren't searched, so it needn't be the lowest form, and a real film might reconstruct or break up. r²SCAN's relaxation has 0.1 eV of smearing, and k-points that span 40 Å or more. With those it also tried a start with parallel moments and one with mixed signs. No moment of 0.1 μB stayed that lowers the cell by 3 meV, so the final runs start with no spin.", "tests": "Our sums gave free electrons' exact conductance within 1% in one, two and three dimensions, but they can miscount at a node or a small gap, usually upwards, unless the mesh there is very fine. Several metals' bulk conductances are within about 1% of those that a second code, our DFT code, gave by another method, and CoSi's and CuAl2's within 3%. A finer mesh moved most tested bulks' by at most about 1%. In seven films, of Cu, Ru, Mo, NiAl, MoP, CoSi and NbAs, a cutoff of 600 eV, 5 Å more vacuum, denser k-points or a finer mesh for the bands moved r²SCAN's conductance by at most 1.1%, its excess energy by 0.4% and its work function by 0.03 eV (0.7%). ", "lab_check": "The conductance hasn't been checked against measurements. The work functions missed our check, on 24 clean faces of ten elements, in films of 1.5 nm or more, against Derry, Kern and Worth's recommended values (as arXiv:1902.07811 quotes them). On average r²SCAN's were 0.28 eV (5.9%) off, PBEsol's 0.20 eV (4.2%) and RPBE's 0.41 eV (8.7%), mostly too low, where our mark was 5%. Their changes between faces were 38 to 43% off, against a mark of 35%, though about 89% had the right sign.", "results": {"r²SCAN": {"ballistic_conductance_along": {"[010]": {"in_quanta_of_2e2_over_h_per_nm_of_width": 8.37, "per_area_of_the_cross_section_per_fOhm_m2": 0.514, "the_bulk's_per_fOhm_m2": 0.488, "over_the_bulk's": 1.05, "quanta_with_the_chemical_potential_shifted_by_eV": {"-0.2": 10.3, "-0.1": 8.65, "+0.1": 8.0, "+0.2": 6.88}, "conductivity_over_the_bulk's_if_all_states_had_one_lifetime": 0.769}, "[1-1-1]": {"in_quanta_of_2e2_over_h_per_nm_of_width": 5.15, "per_area_of_the_cross_section_per_fOhm_m2": 0.316, "the_bulk's_per_fOhm_m2": 0.327, "over_the_bulk's": 0.966, "quanta_with_the_chemical_potential_shifted_by_eV": {"-0.2": 5.54, "-0.1": 5.39, "+0.1": 4.76, "+0.2": 3.83}, "conductivity_over_the_bulk's_if_all_states_had_one_lifetime": 0.75}}, "density_of_states_at_the_chemical_potential_per_eV_and_atom_of_the_conductor": 0.286, "the_bulk's_density_of_states": 0.234, "work_function_eV": 4.02, "excess_energy_eV_per_atom": 0.242, "excess_energy_per_nominal_surface_J_m2": 1.82}, "PBEsol": {"lengths_scaled_by": 0.9988, "ballistic_conductance_along": {"[010]": {"in_quanta_of_2e2_over_h_per_nm_of_width": 8.55, "per_area_of_the_cross_section_per_fOhm_m2": 0.525, "the_bulk's_per_fOhm_m2": 0.493, "over_the_bulk's": 1.07, "quanta_with_the_chemical_potential_shifted_by_eV": {"-0.2": 8.7, "-0.1": 9.82, "+0.1": 7.8, "+0.2": 6.69}, "conductivity_over_the_bulk's_if_all_states_had_one_lifetime": 0.779}, "[1-1-1]": {"in_quanta_of_2e2_over_h_per_nm_of_width": 5.27, "per_area_of_the_cross_section_per_fOhm_m2": 0.324, "the_bulk's_per_fOhm_m2": 0.331, "over_the_bulk's": 0.977, "quanta_with_the_chemical_potential_shifted_by_eV": {"-0.2": 4.97, "-0.1": 5.86, "+0.1": 4.92, "+0.2": 4.04}, "conductivity_over_the_bulk's_if_all_states_had_one_lifetime": 0.751}}, "density_of_states_at_the_chemical_potential_per_eV_and_atom_of_the_conductor": 0.332, "the_bulk's_density_of_states": 0.255, "work_function_eV": 4.02, "excess_energy_eV_per_atom": 0.249, "excess_energy_per_nominal_surface_J_m2": 1.87}, "RPBE": {"lengths_scaled_by": 1.0128, "ballistic_conductance_along": {"[010]": {"in_quanta_of_2e2_over_h_per_nm_of_width": 8.34, "per_area_of_the_cross_section_per_fOhm_m2": 0.505, "the_bulk's_per_fOhm_m2": 0.478, "over_the_bulk's": 1.06, "quanta_with_the_chemical_potential_shifted_by_eV": {"-0.2": 8.86, "-0.1": 9.18, "+0.1": 7.65, "+0.2": 6.54}, "conductivity_over_the_bulk's_if_all_states_had_one_lifetime": 0.772}, "[1-1-1]": {"in_quanta_of_2e2_over_h_per_nm_of_width": 5.22, "per_area_of_the_cross_section_per_fOhm_m2": 0.316, "the_bulk's_per_fOhm_m2": 0.322, "over_the_bulk's": 0.982, "quanta_with_the_chemical_potential_shifted_by_eV": {"-0.2": 4.91, "-0.1": 5.6, "+0.1": 4.84, "+0.2": 4.0}, "conductivity_over_the_bulk's_if_all_states_had_one_lifetime": 0.757}}, "density_of_states_at_the_chemical_potential_per_eV_and_atom_of_the_conductor": 0.336, "the_bulk's_density_of_states": 0.265, "work_function_eV": 3.9, "excess_energy_eV_per_atom": 0.211, "excess_energy_per_nominal_surface_J_m2": 1.54}, "PBEsol+SOC": {"lengths_scaled_by": 0.9988, "ballistic_conductance_along": {"[010]": {"in_quanta_of_2e2_over_h_per_nm_of_width": 8.54, "per_area_of_the_cross_section_per_fOhm_m2": 0.525, "the_bulk's_per_fOhm_m2": 0.491, "over_the_bulk's": 1.07, "quanta_with_the_chemical_potential_shifted_by_eV": {"-0.2": 8.47, "-0.1": 9.82, "+0.1": 7.73, "+0.2": 6.66}, "conductivity_over_the_bulk's_if_all_states_had_one_lifetime": 0.778}, "[1-1-1]": {"in_quanta_of_2e2_over_h_per_nm_of_width": 4.97, "per_area_of_the_cross_section_per_fOhm_m2": 0.306, "the_bulk's_per_fOhm_m2": 0.318, "over_the_bulk's": 0.961, "quanta_with_the_chemical_potential_shifted_by_eV": {"-0.2": 4.74, "-0.1": 5.62, "+0.1": 4.46, "+0.2": 3.58}, "conductivity_over_the_bulk's_if_all_states_had_one_lifetime": 0.722}}, "density_of_states_at_the_chemical_potential_per_eV_and_atom_of_the_conductor": 0.342, "the_bulk's_density_of_states": 0.257}}, "agreement_on_the_conductance_per_area": {"[010]": {"range_across_methods_as_percent_of_their_mean": 4, "it_is": "above the bulk's in every method"}, "[1-1-1]": {"range_across_methods_as_percent_of_their_mean": 6, "it_is": "within 3% of the bulk's in at least one method"}}, "inside_the_film": {"about": "In r²SCAN. The shares of the conductance along [010] weigh each state by its projections on the atoms' spheres, which favour d orbitals.", "layers": 21, "spacings_of_the_top_layers_in_the_bulk_and_here_A": [[0.583, 0.327], [0.602, 0.571], [0.636, 0.528]], "percent_of_the_conductance_by_layer_from_the_top": [["Al", 1.1], ["Al", 2.2], ["Ru", 16.6], ["Ru", 8.2], ["Al", 1.0], ["Al", 0.6], ["Al", 1.0], ["Ru", 9.7], ["Ru", 8.3], ["Al", 1.0], ["Al", 0.5], ["Al", 1.0], ["Ru", 8.3], ["Ru", 9.7], ["Al", 1.0], ["Al", 0.6], ["Al", 1.0], ["Ru", 8.2], ["Ru", 16.6], ["Al", 2.2], ["Al", 1.1]]}, "structure_in_r²SCAN": {"repeat_A": [[3.076, 0.0, 0.0], [1.538, 7.303, 0.0]], "currents'_directions": {"[010]": [1.0, 0.0, 0.0], "[1-1-1]": [0.206, 0.979, 0.0]}, "atoms_A": [["Al", 3.076, 2.447, 7.804], ["Al", 3.076, 5.509, 8.13], ["Ru", 1.538, 0.733, 8.701], ["Ru", 1.538, 3.838, 9.229], ["Al", 1.538, 6.545, 9.974], ["Al", 3.076, 1.928, 10.489], ["Al", 3.076, 4.643, 11.083], ["Ru", 1.538, 0.145, 11.716], ["Ru", 1.538, 3.09, 12.293], ["Al", 1.538, 5.892, 12.932], ["Al", 3.076, 1.296, 13.5], ["Al", 3.076, 4.002, 14.068], ["Ru", 3.076, 6.804, 14.707], ["Ru", 1.538, 2.446, 15.284], ["Al", 1.538, 5.251, 15.917], ["Al", 3.076, 0.663, 16.511], ["Al", 3.076, 3.349, 17.026], ["Ru", 3.076, 6.056, 17.771], ["Ru", 1.538, 1.859, 18.299], ["Al", 1.538, 4.385, 18.87], ["Al", 0.0, 0.145, 19.196]]}, "run_times": ["r²SCAN relaxation of a bulk crystal, in VASP, 4 runs (1 to 5 atoms): 12 to 888 s each on 16 vCPUs (AMD EPYC, Intel Xeon).", "r²SCAN bands of a bulk crystal, in VASP (5 atoms): 6,323 s on 32 vCPUs (AMD EPYC).", "PBEsol relaxation of a bulk crystal, in VASP, 4 runs (1 to 5 atoms): 6 to 304 s each on 16 vCPUs (AMD EPYC, Intel Xeon).", "PBEsol bands of a bulk crystal, in VASP (5 atoms): 2,374 s on 32 vCPUs (AMD EPYC).", "RPBE relaxation of a bulk crystal, in VASP, 4 runs (1 to 5 atoms): 6 to 398 s each on 16 vCPUs (AMD EPYC).", "RPBE bands of a bulk crystal, in VASP (5 atoms): 2,535 s on 32 vCPUs (AMD EPYC).", "PBEsol bands with spin–orbit coupling of a bulk crystal, in VASP (5 atoms): 25,404 s on 32 vCPUs (AMD EPYC).", "PBEsol relaxation of a film, in VASP, 2 runs (21 atoms): 490 to 861 s each on 32 vCPUs (AMD EPYC, Intel Xeon).", "r²SCAN relaxation of a film, in VASP (21 atoms): 835 s on 32 vCPUs (AMD EPYC).", "r²SCAN single point of a film, in VASP, 2 runs (21 atoms): 901 to 1,042 s each on 32 vCPUs (AMD EPYC).", "r²SCAN bands of a film, in VASP (21 atoms): 2,026 s on 32 vCPUs (AMD EPYC).", "r²SCAN single point of a bulk crystal, in VASP, 2 runs (1 to 5 atoms): 20 to 2,534 s each on 16 vCPUs (AMD EPYC, Intel Xeon).", "PBEsol bands of a film, in VASP (21 atoms): 840 s on 32 vCPUs (AMD EPYC).", "PBEsol single point of a bulk crystal, in VASP, 2 runs (1 to 5 atoms): 5 to 962 s each on 16 vCPUs (AMD EPYC, Intel Xeon).", "RPBE bands of a film, in VASP (21 atoms): 1,342 s on 32 vCPUs (AMD EPYC).", "RPBE single point of a bulk crystal, in VASP, 2 runs (1 to 5 atoms): 37 to 2,074 s each on 16 vCPUs (AMD EPYC, Intel Xeon).", "PBEsol bands with spin–orbit coupling of a film, in VASP (21 atoms): 2,995 s on 32 vCPUs (Intel Xeon)."]}